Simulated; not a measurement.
{"formula": "Mg3(BO3)F3", "space_group": "P6_3/m", "property": "Bader charges", "method": {"name": "r²SCAN, with Bader's analysis of the density", "program": "our DFT code", "known_error": "In our tests on over 100 crystals, our DFT code's and VASP's mean charges of an element differed by 0.01 e in the median, and by about 0.3 e at most, in perchlorates, where our DFT code's match a calculation with all the electrons."}, "notes": ["A Bader charge is not an oxidation state: in a salt it's usually smaller, and in an alloy it also counts how the atoms share the space.", "Our own script averages the atoms' charges, and gives any maximum of the density on a bond between two like atoms of a non-metal or metalloid to those atoms.", "The remaining notes are on the crystal's structure and ground state.", "The gap in r²SCAN is typically 20 to 30% too narrow, by our tests."], "structure": {"cell": {"a": 8.806, "c": 3.088}, "sites": [["Mg", "6h", 0.367, 0.0299, 0.25], ["B", "2c", "1/3", "2/3", 0.25], ["O", "6h", 0.1545, 0.6042, 0.25], ["F", "6h", 0.3, 0.2101, 0.25]], "relaxed_in": "r²SCAN", "starting_structure": "a calculated one from the Materials Project"}, "values": {"mean_charges_e": {"Mg": 1.78, "B": 2.42, "O": -1.68, "F": -0.9}, "mean_basin_volumes_Å3": {"Mg": 4.5, "B": 1.5, "O": 14.2, "F": 14.5}}, "ground_state": {"method": "r²SCAN", "program": "our DFT code", "energy_above_hull_meV_per_atom": 0, "magnetic_order": "none"}, "notes_on_the_results": {"notes": ["The basins leave out 3% of the cell, where the density is under 0.001 electrons per bohr³."]}, "run_times": {"this_property": ["Our DFT code, r²SCAN single point with Bader charges (20 atoms, 300 k-points): 19 s on 4 vCPUs (AMD EPYC)."]}}